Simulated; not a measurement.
{"formula": "AgMnTaS4", "space_group": "Imma", "property": "Bader charges", "method": {"name": "r²SCAN, with Bader's analysis of the density", "program": "our DFT code", "known_error": "In our tests on over 100 crystals, our DFT code's and VASP's mean charges of an element differed by 0.01 e in the median, and by about 0.3 e at most, in perchlorates, where our DFT code's match a calculation with all the electrons."}, "notes": ["A Bader charge is not an oxidation state: in a salt it's usually smaller, and in an alloy it also counts how the atoms share the space.", "Our own script averages the atoms' charges, and gives any maximum of the density on a bond between two like atoms of a non-metal or metalloid to those atoms.", "Electrons between the atoms, as in an electride, count as an atom's unless the density has a maximum there.", "The values leave out spin–orbit coupling.", "The remaining notes are on the crystal's structure and ground state.", "Without a U, r²SCAN can turn an insulating sulfide or selenide with moments into a metal, as r²SCAN did GaV₄S₈ in our tests, though most such metals had no gap in HSE06 either.", "r²SCAN can give a metal moments that are too large, or that the real one lacks, and can choose the wrong order."], "values": {"mean_charges_e": {"Ag": 0.5, "Mn": 1.31, "Ta": 2.18, "S": -1.0}, "mean_basin_volumes_Å3": {"Ag": 21.3, "Mn": 11.4, "Ta": 12.3, "S": 24.6}}, "structure": {"cell": {"a": 7.147, "b": 7.343, "c": 10.931}, "sites": [["Ag", "4e", 0, 0.25, 0.612], ["Mn", "4a", 0, 0, 0], ["Ta", "4c", 0.25, 0.25, 0.25], ["S", "8h", 0, 0.0181, 0.248], ["S", "8i", 0.2283, 0.25, 0.0261]], "relaxed_in": "r²SCAN", "starting_structure": "a calculated one from the Alexandria database"}, "ground_state": {"method": "r²SCAN", "program": "our DFT code", "energy_above_hull_meV_per_atom": 27, "magnetic_order": "antiferromagnetic"}, "run_times": {"this_property": ["Our DFT code, r²SCAN single point with Bader charges (14 atoms, 384 k-points, spin-polarised): 78 s on 16 vCPUs (AMD EPYC)."]}}